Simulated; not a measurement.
{"formula": "C6H5BrN2O", "space_group": "P2_1/c", "property": "band gap under pressure", "method": {"name": "r²SCAN+rVV10, from cells of slightly less and more volume with the shape and atoms relaxed, at 0 K", "program": "dft", "known_error": "In our tests of r²SCAN on nine mostly stiff crystals without moments, the gap's dE/d ln V was on average 1.0 eV from the measured one and its dE/dP 7 meV per GPa, though a soft crystal's error per GPa can be many times that."}, "notes": ["Its molecules, chains or layers are only weakly bound to one another, so the modulus, and any slope per GPa, is rough.", "The remaining notes are on the crystal's structure and ground state.", "In a crystal of molecules, the gap in r²SCAN+rVV10 was typically 35 to 45% narrower than by G₀W₀ in our tests."], "values": {"gap_slope_with_pressure_meV_per_GPa": -161, "gap_slope_with_log_volume_eV": 1.92, "least_direct_gap_slope_with_log_volume_eV": 1.92, "hydrostatic_bulk_modulus_GPa": 11.9}, "structure": {"cell": {"a": 12.791, "b": 6.322, "c": 8.341, "beta": 98.14}, "sites": [["C", "4e", 0.1052, 0.098, 0.1435], ["C", "4e", 0.1843, 0.5167, 0.5598], ["C", "4e", 0.1943, 0.7341, 0.5755], ["C", "4e", 0.2704, 0.6641, -0.0001], ["C", "4e", 0.3203, 0.0021, 0.9143], ["C", "4e", 0.3372, 0.7155, 0.4195], ["H", "4e", 0.0184, 0.135, 0.638], ["H", "4e", 0.092, 0.1638, 0.4756], ["H", "4e", 0.1427, 0.6806, 0.1451], ["H", "4e", 0.2782, 0.4933, 0.0042], ["H", "4e", 0.3993, 0.7128, 0.8625], ["O", "4e", 0.0755, 0.019, 0.2657], ["N", "4e", 0.072, 0.216, 0.5824], ["N", "4e", 0.2455, 0.101, 0.9764], ["Br", "4e", 0.4139, 0.1776, 0.8123]], "relaxed_in": "r²SCAN+rVV10", "starting_structure": "a measured one from the Crystallography Open Database"}, "ground_state": {"method": "r²SCAN+rVV10", "program": "dft", "energy_above_hull_meV_per_atom": 263, "band_gap_eV": 3.48, "magnetic_order": "none"}, "notes_on_the_results": {"notes": ["With 2% less and more volume (steps of 0.02 in ln V), and the shape and atoms relaxed, the pressure changes by +0.26 and −0.22 GPa, which is a bulk modulus of 11.9 GPa. Each 1% of volume changes a by 0.30%, b by 0.23% and c by 0.39%, and the angles too.", "The r²SCAN+rVV10 gap changes by −39 meV when squeezed and by +38 meV when stretched, so dE/d ln V is 1.92 eV and dE/dP is −161.2 meV per GPa.", "The gap stays direct, so the least direct gap has nearly the same slope.", "The remaining notes are on the crystal's structure and ground state.", "Its volume ends 6% smaller than in the measured structure from which it began. The calculation leaves out thermal and zero-point expansion."]}, "run_times": {"this_property": ["r²SCAN+rVV10 relaxation in a fixed cell, 9 runs (60 atoms, 60 k-points): from 24 s (7 steps) to 2.4 min (9 steps) on 16 vCPUs, summing to 7.8 min.", "r²SCAN+rVV10 single point with band energies, 3 runs (60 atoms, 18 k-points, bands at 26 k-points): 12 to 18 s each on 16 vCPUs (Intel Xeon), summing to 45 s.", "Together these used 2.3 vCPU-hours."]}}